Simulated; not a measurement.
{"formula": "CsNaZn2P2", "space_group": "P-3m1", "property": "elastic stiffness", "method": {"name": "r²SCAN, from the stresses under strains of about 1% with the atoms relaxed, at 0 K", "program": "dft", "known_error": "In our tests of r²SCAN on semiconductors and insulators without moments, the bulk modulus was typically 6% from the measured one (167 crystals), and the shear modulus 4%, mostly too high (57)."}, "notes": ["The constants are the independent ones, in Voigt's notation, with x along a and y in the plane of a and b.", "The first three moduli are a polycrystal's, as Hill's means of Reuss's and Voigt's bounds, and they give the sound speeds and the Debye temperature. The hydrostatic bulk modulus is a single crystal's, in the limit of zero pressure. The minimum conductivity is Cahill's estimate of what vibrations alone would carry in the same solid fully disordered, at high temperature, and isn't the crystal's.", "An elastically stable crystal can still have unstable vibrations."], "structure": {"cell": {"a": 4.053, "c": 10.091}, "sites": [["Cs", "1a", 0, 0, 0], ["Na", "1b", 0, 0, 0.5], ["Zn", "2d", "1/3", "2/3", 0.2945], ["P", "2d", "1/3", "2/3", 0.7117]], "relaxed_in": "r²SCAN", "starting_structure": "a calculated one from the Open Quantum Materials Database"}, "values": {"bulk_modulus_GPa": 41.8, "shear_modulus_GPa": 29.0, "young_modulus_GPa": 70.7, "poisson_ratio": 0.22, "elastically_stable": true, "elastic_constants_GPa": {"C11": 125, "C12": 33.8, "C13": 12.5, "C33": 51.3, "C44": 18.1, "C14": 5.7}, "density_g_per_cm3": 4.03, "hydrostatic_bulk_modulus_GPa": 37.1, "bulk_modulus_bounds_GPa": [37.1, 46.6], "shear_modulus_bounds_GPa": [25.5, 32.6], "universal_anisotropy_index": 1.6, "bulk_over_shear_modulus": 1.44, "young_moduli_along_x_y_z_GPa": [112, 112, 49.3], "linear_compressibilities_along_x_y_z_per_TPa": [4.95, 4.95, 17.1], "longitudinal_sound_speed_km_per_s": 4.47, "transverse_sound_speed_km_per_s": 2.68, "mean_sound_speed_km_per_s": 2.97, "debye_temperature_K": 307, "minimum_lattice_thermal_conductivity_W_per_m_K": 0.66}, "ground_state": {"method": "r²SCAN", "program": "dft", "energy_above_hull_meV_per_atom": 0, "magnetic_order": "none"}, "notes_on_the_results": {"notes": ["The remaining notes are on the crystal's structure and ground state.", "At its size, the gap in r²SCAN is typically 20 to 40% too narrow, by our tests, and can be under half the real one."]}, "run_times": {"this_property": ["r²SCAN relaxation in a fixed cell for the elastic constants, 4 runs (6 atoms, 400 k-points): from 13 s to 21 s (both of those: 4 steps) on 16 vCPUs (Intel Xeon), summing to 63 s."]}}